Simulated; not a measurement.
{"material": "amorphous SiO₂/largely crystalline HfO₂ with an oxide layer of Ga, at 10.9×10¹⁴ cations/cm²", "family": "thinner and thicker dipole layers between amorphous silica and largely crystalline hafnia", "design": {"dopant": "Ga", "codopant": null, "share": 50, "cations": 12}, "added_cations_1e14_per_cm2": {"Ga": 10.88}, "method": "Learned potentials made this structure. NEP89 quenched the two films, and PET-MAD relaxed them, and then, with every mass set to 25 u, melted the middle of the stack at 5000 K, held it at 3200 K for 4.5 ps, cooled it to 1400 K in 9 ps and then to 100 K, and relaxed it. r²SCAN at 500 eV (PAW, Γ point, dipole correction) then relaxed it for up to 12 steps, towards 0.12 eV/Å. Atoms tagged 0 stayed where the potentials put them, and those tagged 2 moved as one body. The undoped stacks' and crystalline oxides' values were calculated beforehand in the DFT code, with the same PAW files. A threshold shift is the vacuum step of a blank, which is the same stack with a layer of HfO₂, less this stack's. The blank's layer has as many cations as this one. What HSE06 adds to the blank is taken from a blank with eight. No cell was tested for whether bonds still join the silica to the hafnia.", "check_against_measurements": "At this dose the method failed its check. With La, Al and Y, mean shifts from the blank were 0.37 V off, where predicting no shift gives 0.29, though the three came out in the measured order. From the stack with no layer, which wasn't the check's zero, they were 0.20 V off. The measured values were interpolated or scaled from other doses, and the other elements and quantities are unchecked at this one. No measured shift was compared for Ga.", "limits": "There is no silicon channel, gate metal or fixed charge, and the layer was put at the interface by hand. The potentials have no explicit long-range electrostatics. PET-MAD's energies favour large dipoles more than r²SCAN's do, so it probably exaggerates differences between layers. The slab's free faces can set its gap. The melt's height is fixed by an assumed volume for each oxide, which the added thickness mostly repeats.", "note": "This is one small glass. Its step scatters from glass to glass by 0.6 to 1.2 V, depending on the layer, so only the mean of many is a prediction. A state's shares are as the DFT code divides it among the atoms, and another division would give other shares.", "zero_of_the_shifts": "The blank only adds HfO₂ to HfO₂, which should shift nothing, yet its vacuum step lies 0.41 ± 0.05 V from that of the stack with no layer, for an unknown cause. So the zero of these shifts is unsure by about that much, and those from the blank were mostly more negative than the measured ones.", "threshold_shift_of_all_cells_V": {"mean": 0.132, "standard_error": 0.076, "cells": 128, "mean_from_the_stack_with_no_layer": 0.542}, "r2SCAN": {"vacuum_step_hafnia_less_silica_eV": -2.452, "slab_gap_eV": 3.748, "highest_filled_state_shares": {"Si": 0.03, "O": 0.95, "Hf": 0.0, "Ga": 0.01}, "lowest_empty_state_shares": {"Si": 0.02, "O": 0.56, "Hf": 0.15, "Ga": 0.26}, "threshold_shift_V": 0.729, "largest_force_left_eV_per_angstrom": 0.045, "dopants": {"Ga": {"effective_coordination_number": 4.15, "oxygen_bond_angstrom": 1.879, "share_of_its_oxygens_on_Si": 0.33, "share_of_its_oxygens_on_Hf": 0.64}}, "Si_O_Si_bridges": 41, "oxygens_on_one_Si": 14, "O_O_bonds": 0}, "structure_from_the_learned_potentials": {"cell_angstrom": [10.5, 10.5, 30.0], "elements": "Si Si O O Si O O Si O Si Si Si O O O O Si Si O O O O Si O O O O O Si O Si O O O O O Si O Si O Si O O O O O O O O O Si O Si Si Si Si O Si O O O O O Si Si O O O O O O Si O O O O O O Hf O O O O O Hf O O Hf O Hf O O Hf O O O Hf Hf O Hf Hf O O Hf O O O O Hf Hf O Hf Hf Hf O O O O Hf O O O O O O O Hf O Hf Hf O O Hf O O O O Hf Hf Hf O Hf O O O O O Ga O O O Ga Ga O O O Ga O O O Ga Ga Ga Ga O O O Ga Ga O O O Ga Ga", "tags": "100111101110010111010010101001011010100111000111111010001110000100111010112212212112222221111121121222211212222121211112221111112122212121211122111111111111111111111111111111", "positions_angstrom": [[8.485, 4.351, 13.768], [10.06, 7.42, 6.557], [2.42, 7.739, 7.696], [3.709, 8.1, 10.03], [0.45, 3.299, 12.673], [0.669, 3.652, 9.545], [6.382, 7.553, 12.132], [6.4, 3.985, 7.104], [5.616, 10.154, 10.908], [2.927, 1.545, 12.236], [8.497, 1.664, 12.259], [7.18, 6.887, 6.251], [9.618, 8.591, 7.609], [3.437, 0.583, 13.487], [2.889, 2.609, 8.62], [0.618, 9.256, 10.079], [0.076, 4.876, 10.391], [7.506, 4.572, 9.896], [6.654, 5.325, 6.161], [9.018, 4.414, 10.434], [2.307, 5.9, 5.9], [6.117, 7.909, 5.52], [4.976, 3.833, 11.426], [0.992, 3.598, 7.094], [4.234, 2.417, 11.797], [8.722, 7.001, 5.691], [9.05, 7.795, 11.389], [6.251, 1.048, 8.667], [8.091, 9.01, 7.974], [5.03, 4.818, 12.684], [3.432, 8.661, 8.546], [2.212, 0.754, 10.963], [9.76, 4.71, 17.405], [0.709, 1.144, 8.541], [7.239, 6.125, 10.282], [4.889, 4.062, 7.673], [7.78, 6.813, 11.66], [2.571, 5.163, 8.374], [4.986, 8.916, 6.145], [5.96, 0.66, 14.341], [1.548, 0.053, 9.576], [7.022, 4.483, 17.751], [0.806, 8.001, 5.653], [0.138, 6.085, 7.318], [6.625, 2.439, 6.522], [7.776, 2.929, 13.219], [7.733, 1.261, 10.899], [8.137, 5.66, 12.831], [0.786, 4.63, 11.822], [6.46, 3.652, 10.742], [4.448, 0.598, 14.778], [2.778, 10.134, 8.538], [0.155, 7.871, 10.932], [1.266, 2.675, 8.428], [3.678, 4.028, 8.74], [6.469, 0.862, 7.043], [4.107, 4.454, 10.218], [0.145, 8.269, 15.929], [9.979, 2.23, 11.908], [7.447, 4.266, 8.303], [7.717, 10.283, 6.986], [4.834, 8.659, 7.752], [3.55, 8.438, 5.459], [6.804, 0.251, 10.012], [1.484, 5.181, 7.148], [7.299, 7.582, 7.736], [1.823, 2.506, 12.988], [7.78, 9.543, 9.464], [2.748, 6.098, 14.509], [5.354, 0.035, 6.118], [6.816, 7.737, 17.06], [2.321, 7.546, 6.081], [1.113, 7.959, 17.251], [9.249, 1.812, 15.699], [3.597, 4.386, 24.49], [6.042, 7.88, 24.538], [7.944, 2.369, 19.066], [6.362, 6.128, 22.726], [7.479, 0.88, 23.006], [10.12, 1.213, 20.68], [3.641, 6.125, 22.53], [2.801, 5.534, 18.515], [2.782, 7.832, 20.705], [8.896, 9.628, 22.529], [7.479, 4.379, 23.012], [8.85, 7.88, 24.487], [3.596, 0.881, 24.481], [2.23, 7.877, 23.008], [6.037, 0.876, 24.531], [0.956, 4.365, 18.551], [9.621, 7.044, 15.729], [0.559, 6.213, 19.304], [1.237, 8.144, 19.257], [4.964, 0.97, 20.72], [8.844, 0.882, 24.482], [3.759, 7.518, 16.808], [3.149, 5.57, 16.345], [10.144, 6.128, 24.115], [7.763, 7.926, 20.887], [2.23, 4.379, 23.012], [4.895, 9.626, 24.109], [6.361, 2.63, 22.724], [1.116, 9.629, 22.728], [8.143, 6.101, 16.662], [7.62, 0.747, 20.982], [6.041, 4.375, 24.541], [10.19, 4.101, 20.171], [8.889, 2.633, 22.53], [4.893, 6.127, 24.117], [2.227, 0.88, 23.01], [3.64, 2.636, 22.531], [9.359, 6.142, 20.442], [7.482, 7.878, 23.011], [3.782, 2.589, 20.307], [1.111, 6.128, 22.721], [10.284, 8.047, 20.705], [4.985, 4.207, 20.323], [5.53, 6.524, 19.591], [9.195, 9.832, 20.466], [8.848, 4.386, 24.487], [3.643, 9.626, 22.525], [1.11, 2.629, 22.72], [2.412, 0.818, 20.77], [2.814, 9.468, 18.641], [1.462, 8.592, 14.965], [7.775, 4.565, 20.822], [8.63, 3.034, 17.244], [6.944, 2.035, 16.454], [10.143, 9.628, 24.117], [3.688, 5.854, 20.303], [0.792, 7.876, 24.537], [0.786, 0.88, 24.539], [4.892, 2.629, 24.116], [2.493, 4.281, 20.855], [0.791, 4.376, 24.538], [4.272, 9.687, 15.674], [3.6, 7.879, 24.48], [3.786, 9.779, 20.377], [10.141, 2.629, 24.114], [6.842, 8.036, 19.075], [1.877, 3.9, 16.645], [6.514, 0.861, 19.335], [6.366, 9.627, 22.718], [8.89, 6.13, 22.529], [1.035, 7.805, 12.252], [8.488, 0.506, 13.359], [3.976, 7.908, 12.871], [2.232, 7.556, 13.535], [4.695, 4.494, 16.335], [0.294, 6.459, 10.062], [8.34, 6.569, 18.743], [5.452, 2.978, 16.873], [5.172, 6.499, 13.286], [9.754, 9.575, 16.205], [10.429, 2.042, 17.972], [5.429, 9.486, 19.259], [2.686, 9.151, 16.675], [7.922, 9.836, 18.874], [8.01, 4.557, 15.317], [1.776, 0.519, 16.531], [4.884, 8.563, 11.326], [10.426, 0.696, 16.541], [9.017, 2.734, 20.606], [0.971, 1.15, 19.425], [4.091, 1.837, 15.871], [10.066, 3.948, 13.881], [5.06, 2.206, 18.547], [5.318, 8.023, 15.965], [6.521, 4.839, 19.486], [2.297, 2.457, 18.794], [5.994, 6.796, 14.857], [0.286, 9.926, 19.088], [7.619, 1.306, 14.767], [2.52, 2.188, 16.825]]}, "structure_after_r2SCAN": {"cell_angstrom": [10.5, 10.5, 30.0], "elements": "Si Si O O Si O O Si O Si Si Si O O O O Si Si O O O O Si O O O O O Si O Si O O O O O Si O Si O Si O O O O O O O O O Si O Si Si Si Si O Si O O O O O Si Si O O O O O O Si O O O O O O Hf O O O O O Hf O O Hf O Hf O O Hf O O O Hf Hf O Hf Hf O O Hf O O O O Hf Hf O Hf Hf Hf O O O O Hf O O O O O O O Hf O Hf Hf O O Hf O O O O Hf Hf Hf O Hf O O O O O Ga O O O Ga Ga O O O Ga O O O Ga Ga Ga Ga O O O Ga Ga O O O Ga Ga", "tags": "100111101110010111010010101001011010100111000111111010001110000100111010112212212112222221111121121222211212222121211112221111112122212121211122111111111111111111111111111111", "positions_angstrom": [[8.449, 4.36, 13.63], [10.06, 7.42, 6.557], [2.42, 7.739, 7.696], [3.724, 8.141, 10.048], [0.445, 3.354, 12.623], [0.657, 3.644, 9.544], [6.4, 7.581, 12.073], [6.4, 3.985, 7.104], [5.659, 10.211, 10.938], [2.872, 1.585, 12.138], [8.514, 1.68, 12.165], [7.18, 6.887, 6.251], [9.618, 8.591, 7.609], [3.32, 0.553, 13.333], [2.889, 2.609, 8.62], [0.577, 9.274, 9.966], [0.055, 4.895, 10.341], [7.496, 4.572, 9.88], [6.654, 5.325, 6.161], [9.003, 4.413, 10.43], [2.307, 5.9, 5.9], [6.117, 7.909, 5.52], [4.969, 3.825, 11.396], [0.992, 3.598, 7.094], [4.22, 2.416, 11.748], [8.722, 7.001, 5.691], [9.051, 7.817, 11.307], [6.251, 1.048, 8.667], [8.091, 9.01, 7.974], [5.055, 4.791, 12.67], [3.432, 8.661, 8.546], [2.15, 0.795, 10.896], [9.548, 4.857, 17.177], [0.709, 1.144, 8.541], [7.224, 6.134, 10.224], [4.889, 4.062, 7.673], [7.788, 6.844, 11.573], [2.571, 5.163, 8.374], [4.986, 8.916, 6.145], [5.828, 0.708, 14.164], [1.527, 0.058, 9.526], [6.742, 4.648, 17.425], [0.806, 8.001, 5.653], [0.138, 6.085, 7.318], [6.625, 2.439, 6.522], [7.764, 2.955, 13.054], [7.808, 1.31, 10.771], [8.117, 5.697, 12.742], [0.759, 4.693, 11.778], [6.442, 3.65, 10.704], [4.317, 0.677, 14.612], [2.778, 10.134, 8.538], [0.137, 7.892, 10.797], [1.266, 2.675, 8.428], [3.678, 4.028, 8.74], [6.469, 0.862, 7.043], [4.086, 4.476, 10.217], [-0.075, 8.348, 15.631], [10.016, 2.23, 11.89], [7.447, 4.266, 8.303], [7.717, 10.283, 6.986], [4.834, 8.659, 7.752], [3.55, 8.438, 5.459], [6.83, 0.266, 9.992], [1.484, 5.181, 7.148], [7.299, 7.582, 7.736], [1.837, 2.592, 12.925], [7.769, 9.525, 9.465], [2.529, 6.059, 14.221], [5.354, 0.035, 6.118], [6.613, 8.043, 16.771], [2.321, 7.546, 6.081], [0.843, 8.025, 16.977], [9.052, 1.9, 15.486], [3.326, 4.564, 24.161], [5.772, 8.058, 24.209], [7.699, 2.579, 18.794], [6.091, 6.306, 22.396], [7.208, 1.058, 22.676], [9.874, 1.362, 20.398], [3.37, 6.303, 22.2], [2.545, 5.712, 18.206], [2.508, 8.009, 20.414], [8.625, 9.806, 22.2], [7.209, 4.557, 22.682], [8.579, 8.058, 24.157], [3.325, 1.059, 24.152], [1.96, 8.055, 22.678], [5.767, 1.054, 24.201], [0.708, 4.515, 18.289], [9.358, 7.157, 15.41], [0.309, 6.361, 19.058], [0.968, 8.285, 18.961], [4.705, 1.143, 20.39], [8.573, 1.06, 24.153], [3.536, 7.581, 16.431], [2.916, 5.618, 16.057], [9.873, 6.306, 23.786], [7.494, 8.1, 20.569], [1.96, 4.557, 22.683], [4.625, 9.804, 23.78], [6.09, 2.808, 22.394], [0.845, 9.807, 22.398], [7.78, 6.303, 16.29], [7.353, 0.919, 20.652], [5.77, 4.553, 24.212], [9.935, 4.265, 19.914], [8.619, 2.811, 22.2], [4.622, 6.305, 23.788], [1.957, 1.058, 22.681], [3.37, 2.814, 22.202], [9.068, 6.31, 20.105], [7.211, 8.056, 22.682], [3.55, 2.77, 19.987], [0.841, 6.306, 22.391], [9.998, 8.226, 20.377], [4.727, 4.408, 20.032], [5.249, 6.714, 19.243], [8.94, 10.008, 20.139], [8.577, 4.564, 24.158], [3.373, 9.804, 22.196], [0.84, 2.807, 22.391], [2.152, 0.969, 20.46], [2.586, 9.556, 18.319], [1.314, 8.656, 14.731], [7.495, 4.779, 20.503], [8.433, 3.203, 16.959], [6.735, 2.086, 16.291], [9.872, 9.805, 23.787], [3.423, 6.039, 19.981], [0.522, 8.054, 24.208], [0.516, 1.058, 24.21], [4.622, 2.806, 23.787], [2.236, 4.457, 20.527], [0.52, 4.554, 24.208], [4.128, 9.802, 15.53], [3.329, 8.057, 24.15], [3.53, 9.95, 20.051], [9.871, 2.807, 23.785], [6.581, 8.227, 18.77], [1.651, 3.99, 16.385], [6.268, 1.045, 18.992], [6.096, 9.805, 22.388], [8.619, 6.308, 22.2], [1.064, 7.868, 12.071], [8.398, 0.498, 13.23], [4.035, 7.94, 12.903], [2.211, 7.604, 13.363], [4.492, 4.604, 15.967], [0.252, 6.464, 9.962], [8.048, 6.735, 18.396], [5.287, 3.148, 16.589], [5.246, 6.483, 13.184], [9.569, 9.679, 15.884], [10.2, 2.195, 17.722], [5.179, 9.673, 18.956], [2.458, 9.221, 16.381], [7.683, 10.021, 18.554], [7.865, 4.568, 15.135], [1.571, 0.628, 16.262], [4.906, 8.63, 11.323], [10.225, 0.78, 16.329], [8.782, 2.885, 20.296], [0.729, 1.312, 19.141], [3.917, 1.944, 15.628], [10.03, 3.995, 13.814], [4.819, 2.425, 18.263], [5.119, 8.144, 15.691], [6.252, 5.02, 19.16], [2.078, 2.587, 18.502], [6.023, 6.798, 14.803], [0.044, 10.097, 18.752], [7.476, 1.313, 14.601], [2.32, 2.291, 16.546]]}, "run_times": ["melt and quench of 2 cells with the learned potential PET-MAD, 64 runs (174 atoms): 2,351 to 6,699 s each on 4 vCPUs (AMD EPYC, Intel Xeon).", "r²SCAN relaxation, 128 runs (174 atoms): 99 to 1,350 s each on 16 vCPUs (AMD EPYC, Intel Xeon).", "HSE06 single point, 4 runs (174 atoms): 418 to 975 s each on 16 vCPUs (AMD EPYC, Intel Xeon)."]}